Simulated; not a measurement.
{"formula": "Ca2ZnF6", "space_group": "P2_1/c", "property": "spin–orbit splittings at the band edges", "method": {"name": "r²SCAN with spin–orbit coupling", "program": "dft", "known_error": "In our tests on 11 semiconductors with no atom heavier than tellurium, r²SCAN's split-off energies were typically 5% under the measured ones (in Carrier and Wei, arXiv:cond-mat/0403409), while its gaps are usually too narrow, and its spin splittings have had only one test against measurement (Sakano et al., arXiv:1205.3005)."}, "notes": ["The bands, and so the gap, were made self-consistent with spin–orbit coupling, with no atom moved.", "The crystal has an inversion, which with time reversal keeps every level twofold, so no band's spins are split.", "Coordinates of k are in the reciprocal axes of the conventional cell.", "The remaining notes are on the crystal's structure and ground state.", "The gap of a halide in r²SCAN is typically 25 to 35% too narrow, by our tests."], "structure": {"cell": {"a": 5.456, "b": 5.793, "c": 8.961, "beta": 119.14}, "sites": [["Ca", "4e", 0.3095, 0.0907, 0.767], ["Zn", "2a", 0, 0, 0], ["F", "4e", 0.0593, 0.083, 0.2282], ["F", "4e", 0.2621, 0.7176, 0.0989], ["F", "4e", 0.355, 0.1728, 0.0538]], "relaxed_in": "r²SCAN", "starting_structure": "a calculated one from the Alexandria database"}, "values": {"r²SCAN_gap_without_the_coupling_eV": 6.25, "r²SCAN_gap_with_the_coupling_eV": 6.25, "valence_top_at": "zone-boundary point k = (0.5, 0.5, −0.5)", "conduction_bottom_at": "Γ", "valence_spin_splitting_meV": 0, "valence_spin_splitting_coefficient_α_eV_Å": 0, "conduction_spin_splitting_meV": 0, "conduction_spin_splitting_coefficient_α_eV_Å": 0}, "ground_state": {"method": "r²SCAN", "program": "dft", "energy_above_hull_meV_per_atom": 76, "magnetic_order": "none"}, "notes_on_the_results": {"notes": ["Without the coupling, neither edge is a threefold level that lies clear of the other bands, so no split-off energy is given."]}, "run_times": {"this_property": ["r²SCAN+SOC single point with band energies (18 atoms, 36 k-points, with a search for the band edges over many further k-points): 20 s on 16 vCPUs (AMD EPYC)."]}}